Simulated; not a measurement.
{"property": "core-level binding energies and their shifts (XPS)", "surface": "GaAs(110), with one OH on each top Ga and one H on each top As", "species": "What this step leaves on the surface.", "step": "First ligand exchange, on GaAs(110), with one OH on each top Ga and one H on each top As: Hf(NMe₂)₄ binds at O–H and loses NMe₂ as HNMe₂", "equation": "O–H* + Hf(NMe₂)₄ → O–Hf(NMe₂)₃* + HNMe₂", "notation": "A star marks what is bound to the surface. NMe₂ is dimethylamido.", "molecules": ["Hf(NMe₂)₄, tetrakis(dimethylamido)hafnium (TDMAH)", "HNMe₂, dimethylamine"], "structure_from": "r²SCAN+rVV10 in our DFT code relaxed it, after a search with a learned potential. In that functional the step's energy is -1.38 eV, where a negative one is downhill. That doesn't show that the step occurs, and the product may have lower forms.", "series": ["Core levels after a step on several surfaces: Hf(NMe₂)₄ binds at X–H and loses NMe₂ as HNMe₂, changing the surface", "Core levels after a step on GaAs(110), with one OH on each top Ga and one H on each top As: M(NMe₂)₄ binds at O–H and loses NMe₂ as HNMe₂, changing the central atom M", "Core levels after a step on GaAs(110), with one OH on each top Ga and one H on each top As: HfL₄ binds at O–H and loses L as HL, changing the ligand L"], "slab": "The slab was cut from the bulk crystal, with 5 atomic layers and the same ending on its back. That and the lowest 2 atomic layers are held. The best arrangements from annealing with the learned potential PET-MAD-S were at most 0.01 eV lower in DFT. Here its cell has 30 Ga, 30 As, 12 O, 41 H, Hf, 6 C and 3 N in all, on 1.35 nm², which makes 0.74 of the added species per nm². The clean face is metastable, as a rearranged form of a slab of 96 atoms lies about 0.8 eV lower in r²SCAN+rVV10.", "definition": "A binding energy is the energy that takes one electron out of that atom's core shell, with the other electrons relaxed and the nuclei held, as in the main line of an X-ray photoelectron spectrum (XPS). It counts from the clean face's vacuum level, with the substrate's own lines held where they are on the clean face, as spectra are aligned in practice. A measured spectrum counts from the sample's Fermi level, and so lies several eV lower, so it's the distances between the lines here, the substrate's included, that compare with one. A shift is this line less the other, so that a positive one is a higher binding energy. Its initial-state part is the change in the depth of the shell's Kohn–Sham level without a hole, and its final-state part is the rest, which is negative where the hole is better screened. Satellites, multiplets and vibrations are left out.", "method": "Plane-wave PAW DFT in VASP 6.6.1, in r²SCAN, HSE06 and PBEsol, all on that one structure, with a cutoff of 450 eV, real-space projectors, Gaussian smearing of 0.05 eV, a shifted 2×2 mesh, and the Coulomb kernel cut off across the vacuum. The PAW files are Ga_d, As_GW, O, H, Hf_sv_GW, C and N_GW. Each energy is the difference of two self-consistent total energies, with and without the hole (ΔSCF). The hole is spherical and has no spin, and the rest of the core is frozen. The runs have no spin. The electron leaves the slab. Our own classical correction turns the thin slab, with a hole in every cell, into a thick solid with one hole. It treats the hole as a charge in a layered dielectric (after Komsa and Pasquarello, Phys. Rev. Lett. 110, 095505, 2013), whose permittivity is the slab's own answer to a field in r²SCAN. With a hole the bands' fillings are held, with few or no empty bands, so VASP's warnings of too few bands and of their order are expected. The energy is minimised until a step gains under 3 meV, or for at most 16 steps (twice, if those still gain over 30), in PBEsol from the ground state's orbitals, and then in each other functional from the last one's. That aims at the state which grows out of the ground state, though where the hole pulls an empty level down, electrons can drift into it. HSE06 took one point of that mesh, plus r²SCAN's change from there to the whole mesh. Charges are Bader's, from critic2, and count the hole's own. They're only a rough guide to a shift, since a hole makes its atom's basin swell, and the border between two atoms of one element moves easily. So a species' gain of Bader electrons overstates what the hole draws from the slab, most of all where its atom is bonded to the surface. A bond here is a distance within about 0.4 Å of the sum of two covalent radii.", "scale": "The calculation gives only differences, so each functional is made to match one measured line of each element, which no shift depends on: Hf 4f7/2 at 14.2 eV from the Fermi level in hafnium (as given by the X-Ray Data Booklet), with HSE06 made to match r²SCAN on HfCl4 gas instead; N 1s at 405.52 eV in NH3 gas (as given by Jana and Herbert, 2023); C 1s at 290.84 eV in CH4 gas (as given by Wang and Chong, 2025); O 1s at 539.9 eV in H2O gas (as given by Ozaki et al., 2016); As 3d5/2 at 41.7 eV from the Fermi level in arsenic (as given by the X-Ray Data Booklet), with HSE06 made to match r²SCAN on AsH3 gas instead; Ga 2p3/2 at 1116.4 eV from the Fermi level in gallium (as given by the X-Ray Data Booklet), with HSE06 made to match r²SCAN on GaMe3 gas instead. ", "known_errors": "Our lab check was on bare and ended faces of Si, Ge, diamond and SiC, small organic molecules on Si and Ge, and bare III–V faces. r²SCAN missed 31 measured shifts between two lines of one element in one sample by 0.12 eV on average, or 25% of their mean size (HSE06 by 0.12 eV and PBEsol by 0.14 eV), and by 0.6 at most, and had the right sign in 24 of the 25 of 0.2 eV or more. It missed 6 distances between lines of unlike elements by 0.17 eV on average, or 0.06% (HSE06 by 0.16 eV and PBEsol by 0.24 eV), and by 0.3 at most. In a change of those from one species or surface to another it missed by 0.23 eV, or 25% of the changes' mean size. That met our own marks. It had no case like this one, with such a species on this sort of substrate, so these values' errors may be larger. A transition metal's own line in a compound is less sure: r²SCAN missed 6 measured shifts of Ti, Cr, Fe and Co between gases by 0.45 eV on average, or 18% (HSE06 by 0.30 eV). The scale of Hf, As and Ga is set in a metallic crystal, and carries over to other materials less well. On such scales r²SCAN's binding energies of gases were off from measurements by -0.1 to +0.1 eV for Sn, -1.2 to -0.3 eV for Ti, -1.1 to -0.3 eV for Cr, +0.3 to +0.4 eV for Fe and +0.2 to +0.9 eV for Co (at most 0.3%), and no other element was tested. A distance between such a line and another element's has that error too, and shifts between like compounds should be surer. On the molecules by which we chose the PAW files, r²SCAN's shifts differed on average from those of all-electron PySCF, whose whole core relaxes, by 0.04 eV for Hf (2%; 3 molecules; 0.25 eV in the final-state part alone), 0.04 eV for N (1%; 8 molecules; 0.02 eV in the final-state part alone), 0.05 eV for C (1%; 10 molecules; 0.03 eV in the final-state part alone), 0.03 eV for O (2%; 8 molecules; 0.05 eV in the final-state part alone), 0.07 eV for As (3%; 3 molecules; 0.03 eV in the final-state part alone) and 0.04 eV for Ga (2%; 4 molecules; 0.29 eV in the final-state part alone). In tests on a few insulators and semiconductors, a line moved by 0.03 eV on average and 0.16 at most with the holes twice as far apart, at the same coverage (21 holes, in PBEsol); by 0.03 eV on average and 0.10 at most with a thicker slab (9 holes, in PBEsol); by 0.01 eV on average and 0.08 at most with a finer k-mesh (15 holes, in PBEsol); by 0.03 eV on average and 0.13 at most with a cutoff of 600 eV and exact projectors (9 holes, in r²SCAN). Between our thin slabs of one compound, the distance of the substrate's own lines from each other varies by up to about 0.4 eV (0.7 in SrTiO₃). No shift of a surface species from a free molecule was checked against measurements, and such a one also has the error of the face's vacuum level. The lines are for this coverage, and include the field of the species in the other cells. In three PBEsol tests outside metals, a quarter of the coverage moved a line by 0.14 to 0.37 eV, or 14 to 27% of the species' change to the vacuum level. A line also depends on its structure: bonds 0.02 Å shorter moved one molecule's Hf 4f by 0.22 eV.", "substrate": {"about": "Its own lines are of a hole on one atom near the clean slab's middle, which is only 5 Å under its outermost atoms, moved by their initial-state shifts to the mean of that element's atoms there.", "binding_energy_eV": {"Ga 2p3/2": {"r²SCAN": 1121.82, "HSE06": 1121.91, "PBEsol": 1121.65}, "As 3d5/2": {"r²SCAN": 45.8, "HSE06": 45.9, "PBEsol": 45.85}}, "electronic_permittivity_in_the_slab's_middle_in_r²SCAN": 10.1, "change_of_the_vacuum_level_from_the_clean_face's_in_r²SCAN_eV": -0.26}, "lines": [{"line": "Hf 4f7/2", "atom": "Hf1", "which_is": "Hf in C6H18HfN3, bonded to 3 N, and to O of the surface", "atoms_like_it_with_itself": 1, "bond_lengths_ang": {"N": [2.03, 2.03, 2.07], "surface O": [1.95]}, "height_over_the_clean_face's_outermost_heavy_atom_ang": 1.8, "binding_energy_eV": {"r²SCAN": 19.87, "HSE06": 19.85, "PBEsol": 19.59}, "shifts": [{"from": "free Hf(NMe2)4's Hf bonded to 4 N", "eV": {"r²SCAN": -0.32, "HSE06": -0.34, "PBEsol": -0.33}, "initial-state_part_in_r²SCAN_eV": 0.64, "final-state_part_in_r²SCAN_eV": -0.96}], "in_r²SCAN": {"bader_charge_without_and_with_the_hole_e": [2.36, 2.4], "species'_gain_of_bader_electrons_with_the_hole": 0.26, "correction_for_the_hole's_images_already_included_eV": 2.92}}, {"line": "N 1s", "atom": "N2", "which_is": "N in C6H18HfN3, bonded to 2 C and Hf", "atoms_like_it_with_itself": 3, "bond_lengths_ang": {"C": [1.45, 1.46], "Hf": [2.07]}, "hydrogen_bonds": ["accepted from O, 2.14 Å from the H"], "height_over_the_clean_face's_outermost_heavy_atom_ang": 2.0, "binding_energy_eV": {"r²SCAN": 402.38, "HSE06": 402.44, "PBEsol": 402.55}, "shifts": [{"from": "free Hf(NMe2)4's N bonded to 2 C and Hf", "eV": {"r²SCAN": -0.58, "HSE06": -0.56, "PBEsol": -0.58}, "initial-state_part_in_r²SCAN_eV": 0.54, "final-state_part_in_r²SCAN_eV": -1.12}], "in_r²SCAN": {"bader_charge_without_and_with_the_hole_e": [-1.31, -1.21], "species'_gain_of_bader_electrons_with_the_hole": 0.16, "range_of_the_like_atoms'_initial-state_shifts_from_this_one_eV": [-0.27, 0.07], "correction_for_the_hole's_images_already_included_eV": 2.93}}, {"line": "C 1s", "atom": "C3", "which_is": "C in C6H18HfN3, bonded to 3 H and N", "atoms_like_it_with_itself": 6, "bond_lengths_ang": {"H": [1.1, 1.1, 1.1], "N": [1.45]}, "height_over_the_clean_face's_outermost_heavy_atom_ang": 2.6, "binding_energy_eV": {"r²SCAN": 290.11, "HSE06": 290.13, "PBEsol": 290.07}, "shifts": [{"from": "free Hf(NMe2)4's C bonded to 3 H and N (the mean of 8 such atoms, at 290.92 eV in r²SCAN, which lie from 290.85 to 290.98)", "eV": {"r²SCAN": -0.81, "HSE06": -0.81, "PBEsol": -0.82}, "initial-state_part_in_r²SCAN_eV": 0.29, "final-state_part_in_r²SCAN_eV": -1.1}], "in_r²SCAN": {"bader_charge_without_and_with_the_hole_e": [0.39, -0.75], "species'_gain_of_bader_electrons_with_the_hole": 0.1, "range_of_the_like_atoms'_initial-state_shifts_from_this_one_eV": [-0.11, 0.19], "correction_for_the_hole's_images_already_included_eV": 3.02}}, {"line": "O 1s", "atom": "O4", "which_is": "surface O bonded to Ga, and to Hf of the species", "atoms_like_it_with_itself": 1, "bond_lengths_ang": {"Ga": [1.8], "species Hf": [1.95]}, "height_over_the_clean_face's_outermost_heavy_atom_ang": 0.0, "binding_energy_eV": {"r²SCAN": 534.33, "HSE06": 534.3, "PBEsol": 534.44}, "in_r²SCAN": {"bader_charge_without_and_with_the_hole_e": [-1.25, -0.76], "correction_for_the_hole's_images_already_included_eV": 2.65}}], "agreement_of_the_functionals": {"shifts_whose_sign_they_agree_on": 3, "shifts_whose_sign_they_disagree_on": 0, "their_mean_span": "0.01 eV, or 3% of the shifts' mean size"}, "clean_face's_top_atoms'_binding_energies_in_r²SCAN_eV": ["O bonded to H and Ga, 0.0 Å deep: 535.69"], "structure": {"about": "In Å, with z along the outward normal. The atoms with lines are numbered, and the rest of the species and the slab's nearest atoms follow.", "cell_ang": [[11.98, 0.0, 0.0], [0.0, 11.295, 0.0], [0.0, 0.0, 27.0]], "atoms": ["Hf1 0.00 0.00 0.00", "N2 -1.57 -1.32 0.26", "C3 2.12 -1.88 0.80", "O4 0.66 -0.19 -1.82", "C 2.38 0.11 2.11", "N 1.56 -0.59 1.15", "H 2.48 -0.46 3.05", "H 3.39 0.29 1.72", "H 1.94 1.08 2.36", "H 3.12 -1.78 0.35", "H 1.49 -2.40 0.06", "H 2.20 -2.55 1.67", "C -1.62 -2.77 0.25", "C -2.55 -0.78 1.20", "H -0.80 -3.19 -0.34", "H -2.56 -3.15 -0.18", "H -1.54 -3.17 1.27", "H -3.58 -0.94 0.86", "H -2.44 -1.24 2.20", "H -2.42 0.30 1.33", "C -1.57 2.79 0.62", "N -0.43 1.95 0.34", "C 0.80 2.74 0.25", "H -2.50 2.23 0.53", "H -1.53 3.23 1.63", "H -1.63 3.63 -0.09", "H 1.66 2.09 0.02", "H 0.74 3.50 -0.54", "H 1.03 3.25 1.19", "Ga 0.82 0.93 -3.22", "H -2.76 -0.49 -1.31", "H -1.13 3.31 -2.16", "H -1.19 -2.20 -2.28", "O 0.61 -5.60 -1.68", "H -0.33 -5.67 -1.46", "H 2.87 -2.33 -2.13", "H 2.84 3.25 -2.11", "O -3.51 -0.02 -1.71", "H -3.47 -6.04 -1.36", "O -2.70 -5.62 -1.76", "As -1.16 -3.16 -3.44", "O -6.97 -0.10 -1.72", "H -5.14 -2.37 -2.12", "Ga -3.09 -4.61 -3.23", "H -6.05 -0.14 -1.43", "As 0.86 -0.37 -5.29", "As -1.16 2.37 -3.33", "As 2.84 2.32 -3.30", "Ga 0.79 -4.61 -3.19"]}, "run_times": ["the ground state of a slab in VASP, in PBEsol and then r²SCAN, with its answer to a field (123 atoms): 1,138 s on 16 vCPUs (AMD EPYC).", "the ground state of a slab in VASP, in PBEsol and then r²SCAN and then HSE06 (123 atoms): 2,440 s on 16 vCPUs (AMD EPYC).", "a core hole of a slab in VASP, in PBEsol and then r²SCAN, 4 runs (123 atoms): 646 to 1,035 s each on 16 vCPUs (AMD EPYC, Intel Xeon).", "a core hole of a slab in VASP, in PBEsol and then r²SCAN and then HSE06, 4 runs (123 atoms): 1,940 to 2,596 s each on 16 vCPUs (AMD EPYC, Intel Xeon)."]}